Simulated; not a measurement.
{"subject": "Segregation of Zn to the coincidence interface of Ru(0001) with β-Si3N4(0001)", "series": ["Guests at the coincidence interface of Ru(0001) with β-Si3N4(0001), in which the guest changes", "Zn at the interfaces of Ru (hcp), in which the other material or the faces that meet changes"], "method": "Plane-wave PAW r²SCAN, at a cutoff of 510 eV, with no spin–orbit coupling, zero-point energy or entropy. The periodic cell has 318 sites and one guest for every 1.58 nm² of the interface, 13.5 Å from its images. Its size is fixed, and its second interface, whose atoms are held, is 12.5 Å away across the Ru. The learned potential PET-MAD proposed forms at the interface from 33 starts. r²SCAN relaxed 7 of those forms, mostly the likeliest to be lowest. The perfect crystal, in a cell of 96 sites, was searched likewise. The starts had the guest both on sites and in holes, and an atom that it replaces goes to the perfect crystal. A guest beside a vacancy wasn't tried, and a large one may lie lower there. Nor was it tried on the sites of the Si3N4 or inside that, where it may lie lower. Relaxations ran to 0.015 eV/Å, looser than the program's default, on 2 k-points with a Gaussian smearing of 0.25 eV. Each energy is a single point on 16 k-points, at a smearing of 0.15 eV, with a search for lower electronic states, extrapolated to no smearing. In those the program solves a few k-points and interpolates to the rest, which isn't its default, and the search's trials take a coarser mesh. The other cells' meshes are about as dense. The other methods are such single points on r²SCAN's lowest structures, scaled to their own volume of Ru: PBEsol (480 eV, lengths × 0.9954) and RPBE (480 eV, lengths × 1.0116). Neighbours are an element's atoms up to 1.25 times as far as its nearest. A segregation energy is a form's energy less that of the guest's lowest form in the perfect crystal, so a negative one means that the interface binds it. Whether the guest would dissolve or precipitate isn't tested.", "known_errors": "In our tests on 6 cases at interfaces, twice the area moved the lowest segregation energy by 0.04 eV on average (8% of the mean size, and at most 0.11 eV), and the change in the work of separation by 0.07 eV on average (8% of the mean size, and at most 0.18 eV). Harder searches on other potentials found a form over 0.05 eV lower, in the bulk or at the interface, in none of 20 random cases, and on the faces in 4 of 20. None of those tests had a compound wire or SiO2. ", "lab_check": "Too few measurements could be compared to pass or fail our segregation energies at interfaces. Against the only one, a loosely measured enthalpy at Al's interface with Al₂O₃, r²SCAN bound the guest too weakly, by 57% of the measured size.", "clean_interface": {"method": "r²SCAN", "surface_cells_of_wire_and_partner": [25, 3], "angle_between_their_shortest_lattice_vectors_deg": 30.0, "wire_strain_percent": 0, "partner_principal_strains_percent": [2.6, 2.6], "wire_thickness_A": 12.5, "partner_thickness_A": 12.0, "wire_atoms_in_a_full_layer": 25, "wire_atoms_added_at_the_interface": 0, "wires_outer_layers": [{"atoms": 25, "spacing_from_the_partners_first_layer_A": 2.01}], "pairs_across_the_interface": {"Ru-N": {"shortest_A": 2.09, "within_2.6_A": {"pairs_per_nm2": 11.4, "mean_A": 2.26}}, "Ru-Si": {"shortest_A": 2.3, "within_3.08_A": {"pairs_per_nm2": 17.1, "mean_A": 2.69}}}, "work_of_separation_J_m2": 2.63, "work_of_parting_one_layer_within_the_wire_J_m2": 5.14, "found_by": "learned potentials' searches over translations and the number of the wire's atoms, with the lowest forms relaxed in r²SCAN. The orientation and termination were chosen, and the interface was kept sharp."}, "in_the_perfect_crystal": [{"form": "in place of Ru", "r²SCAN": {"site_without_the_guest": {"neighbours": "12 Ru at a mean 2.67 Å", "Voronoi_volume_A3": 13.5}, "guest_to_neighbours_A": {"Ru": [2.66, 2.67, 2.67, 2.67, 2.67, 2.67, 2.72, 2.72, 2.72, 2.72, 2.72, 2.72]}, "guest_Voronoi_volume_A3": 13.8, "largest_move_of_the_host_A": 0.03, "guest_Bader_charge_e": 0.32}}], "at_the_interface": [{"form": "in place of Ru, 1.0 Å from the plane", "such_places_per_nm2": 0.63, "r²SCAN": {"site_without_the_guest": {"neighbours": "9 Ru at a mean 2.62 Å and 4 N at a mean 3.22 Å", "Voronoi_volume_A3": 15.0}, "guest_to_neighbours_A": {"Ru": [2.61, 2.61, 2.61, 2.72, 2.72, 2.72, 2.72, 2.72, 2.72], "N": [3.09, 3.1, 3.1, 3.1]}, "guest_Voronoi_volume_A3": 15.5, "largest_move_of_the_host_A": 0.06, "guest_Bader_charge_e": 0.38}}, {"form": "in place of Ru, 1.0 Å from the plane (the roomiest site)", "such_places_per_nm2": 1.89, "r²SCAN": {"site_without_the_guest": {"neighbours": "9 Ru at a mean 2.66 Å, 4 N at a mean 3.35 Å and 2 Si at a mean 3.29 Å", "Voronoi_volume_A3": 15.1}, "guest_to_neighbours_A": {"Ru": [2.61, 2.65, 2.66, 2.68, 2.71, 2.72, 2.72, 2.73, 2.77], "Si": [2.95, 3.47], "N": [3.0, 3.07, 3.56, 3.57]}, "guest_Voronoi_volume_A3": 15.4, "largest_move_of_the_host_A": 0.06, "guest_Bader_charge_e": 0.38}}, {"form": "in place of Ru, 1.0 Å from the plane", "such_places_per_nm2": 1.89, "r²SCAN": {"site_without_the_guest": {"neighbours": "1 N at a mean 2.49 Å, 9 Ru at a mean 2.68 Å and 1 Si at a mean 2.62 Å", "Voronoi_volume_A3": 14.9}, "guest_to_neighbours_A": {"Ru": [2.59, 2.63, 2.67, 2.69, 2.69, 2.71, 2.72, 2.77, 2.82], "Si": [2.71], "N": [2.73, 3.3]}, "guest_Voronoi_volume_A3": 15.8, "largest_move_of_the_host_A": 0.21, "guest_Bader_charge_e": 0.37}}, {"form": "in place of Ru, 1.0 Å from the plane", "such_places_per_nm2": 1.89, "r²SCAN": {"site_without_the_guest": {"neighbours": "1 N at a mean 2.15 Å and 9 Ru at a mean 2.68 Å", "Voronoi_volume_A3": 14.2}, "guest_off_that_site_A": 0.38, "guest_to_neighbours_A": {"N": [2.07], "Ru": [2.66, 2.69, 2.72, 2.72, 2.76, 2.79, 2.89, 2.94, 2.98]}, "guest_Voronoi_volume_A3": 15.3, "largest_move_of_the_host_A": 0.1, "guest_Bader_charge_e": 0.54}}, {"form": "in place of Ru, 0.9 Å from the plane", "such_places_per_nm2": 1.89, "r²SCAN": {"site_without_the_guest": {"neighbours": "1 N at a mean 2.19 Å and 9 Ru at a mean 2.68 Å", "Voronoi_volume_A3": 14.1}, "guest_to_neighbours_A": {"N": [2.12], "Ru": [2.7, 2.71, 2.71, 2.72, 2.74, 2.79, 2.81, 2.86, 2.86]}, "guest_Voronoi_volume_A3": 15.1, "largest_move_of_the_host_A": 0.1, "guest_Bader_charge_e": 0.53}}, {"form": "in place of Ru, 0.9 Å from the plane", "such_places_per_nm2": 1.89, "r²SCAN": {"site_without_the_guest": {"neighbours": "2 N at a mean 2.61 Å, 2 Si at a mean 2.66 Å and 9 Ru at a mean 2.70 Å", "Voronoi_volume_A3": 13.4}, "guest_to_neighbours_A": {"Ru": [2.55, 2.62, 2.64, 2.65, 2.68, 2.68, 2.69, 2.8, 2.9], "Si": [2.6, 2.93], "N": [2.66, 2.82]}, "guest_Voronoi_volume_A3": 13.9, "largest_move_of_the_host_A": 0.18, "guest_Bader_charge_e": 0.38}}, {"form": "in place of Ru, 1.0 Å from the plane (the tightest site)", "such_places_per_nm2": 1.89, "r²SCAN": {"site_without_the_guest": {"neighbours": "1 N at a mean 2.09 Å, 1 Si at a mean 2.44 Å and 9 Ru at a mean 2.68 Å", "Voronoi_volume_A3": 12.8}, "guest_to_neighbours_A": {"N": [2.06], "Si": [2.43], "Ru": [2.56, 2.6, 2.63, 2.67, 2.72, 2.74, 2.76, 2.84, 2.87]}, "guest_Voronoi_volume_A3": 13.1, "largest_move_of_the_host_A": 0.06, "guest_Bader_charge_e": 0.48}}], "cohesion": {"method": "The cell is parted between its two materials by 13 Å of vacuum, with a dipole correction, and relaxed. The change in the work of separation is the guest's energy on the faces less that in its lowest form at the interface (Rice and Wang's measure), so a positive one strengthens it and a negative one embrittles it. This is ideal brittle parting, with no plasticity, and it matters only as far as the guest gathers there. r²SCAN relaxed 6 of the potential's forms on the faces. The two materials stay joined at the cell's second interface.", "lab_check": "This sort missed its lab check, of the sign of a guest's effect on adhesion. With the guest in the lowest form that counted on either face, r²SCAN (in some cases r²SCAN+rVV10) had the right sign in 12 of 13 cases where it lowers a measured adhesion, and in 6 of 11 where it raises one (3 of 11 before we found values on oxides' faces unsound, and stopped counting them). With the guest kept on the wire's face those were 9 of 13 and 9 of 11. Most of the measurements are loose, and a bare face can be far more reactive than a real one.", "doubts": ["Some of these results are doubtful; see the notes after them."], "with_the_guest_on_the_face_of_the_wire": {"form": "in place of Ru, 0.2 Å beyond the outermost plane of the face of Ru", "r²SCAN": {"site_without_the_guest": {"neighbours": "9 Ru at a mean 2.66 Å"}, "guest_to_neighbours_A": {"Ru": [2.75, 2.75, 2.75, 2.75, 2.75, 2.75, 2.78, 2.78, 2.78]}, "largest_move_of_the_host_A": 0.05, "guest_Bader_charge_e": 0.22, "change_in_work_function_eV": -0.02, "segregation_energy_eV": -1.47}, "change_in_work_of_separation_eV_per_guest": {"r²SCAN": -0.34, "PBEsol": -0.28, "RPBE": -0.3}, "at_this_coverage": {"r²SCAN": {"J_m2": -0.03, "percent_of_the_clean_work": -1.3}}, "agreement": "The methods agree on the sign. In r²SCAN, PBEsol and RPBE it lowers the work of separation of the interface. They span 0.06 eV, or 18% of the largest."}, "with_the_guest_on_the_face_of_the_other_material": {"form": "added, 1.1 Å beyond the outermost plane of the face of Si3N4", "r²SCAN": {"guest_to_neighbours_A": {"N": [1.98], "Si": [2.33, 2.83]}, "largest_move_of_the_host_A": 0.33, "guest_Bader_charge_e": 0.46, "change_in_work_function_eV": -0.37}, "at_this_coverage": {"r²SCAN": {"J_m2": 0.04, "percent_of_the_clean_work": 1.6}}}, "notes_on_the_results": {"doubts": ["So its faces are metastable, and the value of a guest that disturbs them is unsure by up to about 0.7 eV.", "The bare Si3N4 is rough and soft. "]}}, "structure": {"about": "The lowest form at the interface, relaxed in r²SCAN, in Å, from the guest outwards. The interface is normal to z.", "cell": [[13.522, 0.0, 0.0], [-6.761, 11.71, 0.0], [0.0, 0.0, 24.551]], "atoms": "Zn 0.00 0.00 0.00; Ru -2.61 -0.01 -0.08; Ru 1.29 2.27 -0.09; Ru 1.32 -2.25 -0.09; Ru 2.72 0.08 -0.09; Ru -1.29 -2.39 -0.09; Ru 1.36 -0.75 -2.23; Ru -1.33 -0.80 -2.23; Ru -0.03 1.55 -2.24; Ru -1.43 2.32 -0.09; N 2.26 1.12 1.79; N 0.00 0.00 3.10; N -2.11 1.40 1.79; N -0.16 -2.52 1.79; Si 1.73 0.21 3.18; Si -1.05 1.40 3.18; Si -0.69 -1.61 3.18; Ru 2.68 1.54 -2.27; Ru -0.01 -3.09 -2.28; Ru -2.68 1.55 -2.27; Si 0.61 3.64 1.89; Si 2.85 -2.35 1.89; Si -3.46 -1.29 1.89; N 2.41 -1.41 3.29; N 0.01 2.80 3.29; N -2.43 -1.39 3.29; Ru 0.00 0.00 -4.37; Si 3.37 2.47 1.85; Si 0.45 -4.16 1.85; Si -3.84 1.68 1.85; Ru 2.71 -3.05 -2.23; Ru 1.28 3.88 -2.23; Ru -4.00 -0.83 -2.23; Ru 4.07 -0.74 -2.20; Ru -2.68 -3.16 -2.20; Ru -1.39 3.90 -2.20; Ru 4.17 -2.26 -0.15; Ru -0.01 -4.74 -0.33; Ru 4.11 2.37 -0.33; Ru -4.10 2.37 -0.33; Ru -0.13 4.75 -0.15; Ru -4.05 -2.49 -0.15; N 2.38 3.98 1.92; N 2.25 -4.05 1.92; N -4.64 0.07 1.92; Ru 1.36 -2.33 -4.36; Ru 1.34 2.34 -4.36; Ru -2.70 -0.01 -4.36; Ru 2.71 0.00 -4.37; Ru -1.36 -2.34 -4.36; Ru -1.35 2.35 -4.36; Ru 2.63 4.54 -0.21; Ru -5.25 0.01 -0.21; Ru 2.62 -4.56 -0.21; N 2.25 1.04 4.66; N -0.24 -2.48 4.66; N -2.03 1.44 4.66; Ru 5.40 0.11 -0.11; Ru -2.61 -4.73 -0.11; Ru -2.79 4.63 -0.11; N 4.56 -2.52 1.88; N -0.10 5.21 1.88; N -4.47 -2.69 1.88; N 4.30 2.48 3.31; N -0.01 -4.97 3.31; N -4.31 2.48 3.31; Si 2.96 -2.28 4.70; Si 0.49 3.71 4.70; Si -3.46 -1.43 4.70; N 0.00 0.00 6.09; Ru 4.07 3.91 -2.29; Ru 1.36 -5.48 -2.29; Ru -5.43 1.56 -2.29; Ru 5.47 1.55 -2.28; Ru -4.08 3.96 -2.29; Ru -1.40 -5.52 -2.28; Si 3.28 2.48 4.70; Si 0.50 -4.08 4.70; Si -3.79 1.60 4.70; Si 1.75 0.19 6.10; Si -1.05 1.43 6.10; Si -0.72 -1.62 6.10; Ru -4.04 -2.36 -4.34; Ru 4.06 -2.32 -4.34; Ru -0.02 4.68 -4.34; Ru -0.01 -4.69 -4.35; Ru 4.06 2.34 -4.35; Ru -4.06 2.35 -4.36; N 2.24 3.91 4.67; N 2.26 -3.90 4.67; N -4.52 -0.01 4.67; Ru 5.41 -3.11 -2.22; Si 3.04 5.63 1.86; Si 3.35 -5.46 1.87; Si -6.40 -0.18 1.86; Ru 1.36 -0.79 -6.52; Ru 0.00 1.57 -6.52; Ru -1.37 -0.79 -6.52; N 2.48 -1.42 6.14; N -0.02 2.86 6.14; N -2.48 -1.45 6.14; N -4.41 4.86 1.79; Ru 2.71 -4.67 -4.37; Ru 2.69 4.69 -4.37; Ru -5.40 -0.02 -4.37; Ru 5.42 0.00 -4.37; Ru -2.71 -4.69 -4.38; Ru -2.71 4.69 -4.37; Si 5.66 -2.51 3.18; N 4.72 -2.48 4.67; N -0.22 5.33 4.67; N -4.51 -2.85 4.67; Ru -6.74 2.28 -0.13; Ru 5.44 -4.64 -0.17; Ru 4.05 -5.46 -2.23; Ru -5.37 4.74 -0.13; Ru 6.76 -0.79 -2.23; Ru 6.78 -2.40 -0.17; Si -5.01 4.06 3.20; Ru 2.71 1.56 -6.51; Ru -0.01 -3.13 -6.52; Ru -2.71 1.56 -6.52; N -7.12 1.38 1.78; N 6.68 -1.07 3.26; N 4.35 -5.39 3.26; Ru 1.35 3.91 -6.51; Ru 2.71 -3.14 -6.51; Ru 4.05 -0.78 -6.52; Ru -4.07 -0.78 -6.51; Ru -1.36 3.90 -6.52; Ru -2.71 -3.12 -6.52; Si 2.97 5.53 4.67; Si 3.30 -5.34 4.67; Si -6.28 -0.19 4.67; N 4.28 2.46 6.14; N -0.01 -4.94 6.14; N -4.27 2.48 6.14; N 2.26 1.03 7.54; N -0.24 -2.48 7.54; N -2.04 1.44 7.54; Ru -6.76 3.90 -2.20; N -4.50 4.94 4.65; Ru 5.40 -4.68 -4.35; Ru 6.77 -2.34 -4.35; Ru -6.76 2.36 -4.39; N 6.76 -3.90 3.11; Ru -5.43 4.68 -4.39; N -6.77 3.90 3.14; Si 2.96 -2.28 7.59; Si 0.49 3.71 7.59; Si -3.47 -1.43 7.59; Si -7.50 2.30 3.20; N -7.00 1.42 4.65; Ru 4.05 3.92 -6.52; Ru 0.00 0.00 -8.62; Ru 1.36 -5.47 -6.52; Ru -5.42 1.55 -6.52; Ru 5.41 1.55 -6.53; Ru -1.37 -5.47 -6.53; Si 3.29 2.47 7.58; Ru -4.06 3.91 -6.54; Si 0.49 -4.09 7.58; Si -3.80 1.61 7.58; Si 5.71 -2.48 6.10; N 2.25 3.90 7.59; N 2.25 -3.90 7.59; N -4.51 0.00 7.59; Si 6.10 -5.55 3.18; Si -5.01 4.09 6.09; Ru 6.74 -5.47 -2.22; Ru 8.12 -3.13 -2.22; N 0.00 0.00 9.00; Ru 5.39 -3.13 -6.51; Ru 1.40 2.36 -8.64; Ru 1.34 -2.40 -8.64; Ru -2.75 0.04 -8.64; Ru 2.71 0.02 -8.67; Ru -1.38 2.34 -8.67; Ru -1.34 -2.37 -8.67; Si 1.75 0.19 8.98; Si -1.05 1.43 8.98; Si -0.72 -1.62 8.98; N 6.74 -1.04 6.11; N 4.28 -5.35 6.11; N 4.72 -2.45 7.54; N -0.24 5.32 7.54; N -4.49 -2.87 7.54; Ru 8.05 -4.67 -0.17; Ru 4.03 -5.47 -6.52; Ru 6.76 -0.76 -6.52; Ru -8.18 4.69 -0.13; N 2.48 -1.42 9.03; N -0.02 2.86 9.03; N -2.47 -1.44 9.03; Si 8.51 -3.65 3.18; Ru 4.05 2.36 -8.60; Ru 0.02 -4.70 -8.59; Ru -4.08 2.33 -8.59; Si 2.96 5.52 7.55; Si 3.29 -5.33 7.55; Si -6.27 -0.19 7.55; Ru 4.03 -2.34 -8.65; Ru -4.04 -2.33 -8.65; Ru 0.00 4.66 -8.66; N -6.77 3.90 6.08; N 6.76 -3.90 6.09; Si -7.48 2.29 6.09; Si -7.78 5.34 3.20; N -4.50 4.94 7.53; Ru -6.76 3.90 -6.53; Si 6.05 -5.52 6.10; Ru 5.39 -0.02 -8.68; Ru -2.69 4.68 -8.68; Ru -2.72 -4.67 -8.68; Ru 2.70 -4.71 -8.70; Ru 2.73 4.70 -8.70; Ru -5.44 0.02 -8.70; N 4.28 2.47 9.03; N -0.01 -4.95 9.03; N -4.29 2.48 9.03; Ru 8.11 -4.69 -4.35; Ru -8.10 4.67 -4.39; N -7.00 1.42 7.53; N -8.77 5.47 1.79; N 2.27 1.09 10.38; N -0.19 -2.52 10.38; N -2.09 1.42 10.38; Ru 1.32 -0.86 -10.62; Ru 0.07 1.57 -10.62; Ru -1.41 -0.72 -10.62; Ru 8.11 -3.11 -6.51; Ru 6.77 -5.48 -6.51; Si 5.72 -2.47 8.97; Si -5.01 4.09 8.96; Si 8.51 -3.71 6.10; N 9.25 -5.25 3.26; Ru 9.46 -5.47 -2.23; Ru 6.74 -2.32 -8.58; Si 2.96 -2.26 10.51; Si 0.47 3.70 10.51; Si -3.44 -1.44 10.51; Ru 5.40 -4.71 -8.58; Ru 2.70 1.54 -10.80; Ru -5.37 4.70 -8.68; Ru -0.02 -3.11 -10.80; Si -7.81 5.33 6.09; Ru -2.69 1.57 -10.80; Ru -6.77 2.30 -8.68; N 4.27 -5.33 8.98; N 6.76 -1.04 8.98; Si 3.31 2.49 10.50; Si 0.50 -4.12 10.50; Si -3.82 1.62 10.50; N -8.79 5.34 4.65; Ru 1.37 3.90 -10.71; Ru 2.69 -3.14 -10.71; N 2.23 3.88 10.57; N 2.24 -3.88 10.57; Ru -4.07 -0.76 -10.71; N -4.48 -0.01 10.57; Ru 3.96 -0.84 -10.78; Ru -1.26 3.85 -10.78; Ru -2.71 -3.02 -10.78; N 4.70 -2.47 10.38; N -0.21 5.31 10.38; N -4.50 -2.84 10.38; N 0.00 0.00 11.77; Si -7.48 2.29 8.96; N -6.77 3.90 8.98; N 6.76 -3.90 9.00; Si 1.82 0.30 11.84; Si -1.17 1.43 11.84; Si -0.66 -1.73 11.84; Ru 5.33 1.50 -10.73; Ru -3.97 3.87 -10.73; Ru -1.37 -5.37 -10.73; Si 6.03 -5.52 8.97; Si 2.94 5.50 10.44; Si 3.28 -5.30 10.44; Si -6.24 -0.20 10.44; Ru 4.06 3.87 -10.82; Ru 1.31 -5.45 -10.82; Ru -5.38 1.58 -10.82; Ru 5.36 -3.12 -10.60; N 2.63 -1.27 11.93; N -0.22 2.91 11.93; N -2.42 -1.64 11.93; N 9.25 -5.32 6.11; N -4.51 4.99 10.36; N -6.95 1.41 10.36; Ru 8.14 -4.67 -8.58; Ru 6.75 -0.80 -10.76; Ru 4.07 -5.47 -10.76; Ru 9.48 -5.48 -6.52; N -8.80 5.35 7.53; Ru -8.15 4.71 -8.68; Si 8.52 -3.72 8.97; N 4.35 2.52 11.94; N 0.00 -5.03 11.94; N -4.37 2.51 11.94; Si -7.80 5.33 8.96; Ru -6.76 3.90 -10.65; Si 5.71 -2.44 11.77; Si -5.02 4.17 11.79; N 6.72 -1.07 11.76; N 4.32 -5.35 11.76; Ru 8.14 -3.09 -10.60; Ru 6.78 -5.51 -10.60; N 9.24 -5.34 8.98; N -6.76 3.90 11.74; Si -7.40 2.25 11.79; N 6.76 -3.90 11.77; Si 6.01 -5.54 11.77; N -8.83 5.31 10.36; Si 8.55 -3.74 11.77; Si -7.87 5.28 11.79; Ru 9.45 -5.45 -10.76; N 9.23 -5.29 11.76"}, "run_times": ["relaxations with the learned potential PET-MAD, which propose the guest's sites, 3 runs (96 to 318 atoms): 134 to 705 s each on 16 vCPUs (AMD EPYC).", "r²SCAN relaxation, 3 runs (96 to 97 atoms): 80 to 310 s each on 8 vCPUs (AMD EPYC, Intel Xeon).", "r²SCAN single point, with a search for lower electronic states, in the DFT code, 2 runs (96 atoms): 664 to 985 s each on 8 vCPUs (AMD EPYC).", "PBEsol stresses of the perfect crystal, for its lattice, in the DFT code (2 atoms): 13 s on 16 vCPUs (AMD EPYC).", "PBEsol single point, with a search for lower electronic states, in the DFT code, 2 runs (96 atoms): 401 to 578 s each on 8 vCPUs (AMD EPYC).", "RPBE stresses of the perfect crystal, for its lattice, in the DFT code (2 atoms): 13 s on 16 vCPUs (AMD EPYC).", "RPBE single point, with a search for lower electronic states, in the DFT code, 2 runs (96 atoms): 588 to 801 s each on 8 vCPUs (AMD EPYC, Intel Xeon).", "r²SCAN relaxation, 2 runs (318 atoms): 439 to 501 s each on 16 vCPUs (AMD EPYC, Intel Xeon).", "r²SCAN relaxation, 16 runs (318 to 319 atoms): 16 to 80 s each on one H200.", "r²SCAN single point, with a search for lower electronic states, in the DFT code, 12 runs (318 to 319 atoms): 98 to 162 s each on one H200.", "PBEsol single point, with a search for lower electronic states, in the DFT code, 6 runs (318 to 319 atoms): 54 to 80 s each on one H200.", "RPBE single point, with a search for lower electronic states, in the DFT code, 6 runs (318 to 319 atoms): 56 to 87 s each on one H200."]}